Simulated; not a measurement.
{"molecule": "AlMe2(NC4H8)", "what": "The cross section and rate for the ionisation of dimethyl(pyrrolidino)aluminium by electrons, with its polarisability, in the gas", "formula": "C6H14AlN", "ligands": {"Me": "methyl", "NC4H8": "pyrrolidino"}, "about": "Each species is calculated as one molecule in vacuum, in its lowest form found. Molecules are chosen to fill series, and some have never been made.", "series": ["The ions of MMe2(NC4H8), in the gas", "The ions of AlMe2X, in the gas"], "method": {"structure": "The lowest form found of the neutral, a singlet, from starts that the learned potential OrbMol-v2 proposed. It was relaxed in ωB97X-D3(BJ), in PySCF.", "cross_section": "The binary-encounter-Bethe (BEB) model of Kim and Rudd (Phys. Rev. A 50, 3954), a formula with no fitted constant, on the binding and kinetic energies of Hartree–Fock orbitals from PySCF 2.15.1. Those are in def2-TZVP. The level with the largest share (99%) of the orbital that ωB97X-D3(BJ)'s ion lacks is moved to ωB97M-V's vertical ionisation energy, as is any that lies above that, and the others keep Hartree–Fock's energies, which are often too deep. The rates depend strongly on those levels, so they're rougher than the peak. It's the total over all the ions that a collision gives, but leaves out excitation followed by autoionisation. Orbitals of like energies are listed together. Atoms beyond Ne have that basis uncontracted, and SBKJC core potentials, after Huo and Kim (Chem. Phys. Lett. 319, 576). Ionisation from those cores is left out.", "on_G₀W₀'s_levels": "The same sum, on ωB97X-D3(BJ)'s orbitals in that basis, with their binding energies from PySCF's G₀W₀ (density-fitted, by analytic continuation), and with no level moved. Each estimates a band of the photoelectron spectrum, without spin–orbit coupling, though beyond about 20 eV a real band often breaks up into satellites. Levels that DFT puts deeper than 40 eV only keep DFT's energies, and are marked so. A level's make-up is Löwdin's, in the free atoms' orbitals.", "dipole_and_polarisability": "ωB97M-V without its VV10 term, in PySCF, with all electrons in x2c-TZVPPall and diffuse functions. The polarisability is the electronic part alone, from the dipole in small static fields."}, "checks_against_measurements": ["On 13 measured peak cross sections of main-group molecules (etchants, CO2 and halides of Si, Ga, Ge and Sn), BEB on Hartree–Fock's levels is off by a mean of 1.54 Å² (20.6%), and it misses the limits that were set beforehand (20% in values, 50% in their differences, and 85% of those with the right sign). Its mean signed error is -9.8%, and its largest is 3.71 Å². Its differences between related molecules are 38% off, and 10 of the 11 that are clearly not zero have the right sign. On those 13, BEB on G₀W₀'s levels is off by 22.7%, and misses the limits too. On 7 more (alcohols, oxides of nitrogen and C2H2), which are too few to judge, the two are off by 12.5% and 20.6%, or 16.1% and 19.5% with a rough value for SiMe4.", "The rates, and the cross sections away from the peak, aren't checked.", "On 240 measured photoelectron bands up to 20 eV, of 50 small closed-shell molecules with no metal (matched in order), G₀W₀ is off by a mean of 0.24 eV (1.6%) and at most 1.0 eV, which passes the limit of 3% that was set beforehand. On 58 measured first bands of closed shells, many with heavy atoms, G₀W₀ is off by a mean of 0.15 eV (1.3%) and at most 0.5 eV, which passes the limit of 3% that was set beforehand. Radicals' aren't checked.", "On 16 measured polarisabilities (of hydrides, halides, three metallocenes and OsO4), ωB97M-V is off by a mean of 0.31 Å³ (3.6%), which passes the limit of 6% that was set beforehand, as do its trends. It had no case like this one, so this counts as unchecked."], "vertical_ionisation_energy_eV": {"ωB97M-V": 8.05, "PBE0-D3(BJ)": 7.89, "r²SCAN-D4": 7.84, "B2GP-PLYP-D3(BJ)": 8.07, "CCSD(T)": 8.18}, "Hartree–Fock_orbitals_[binding_eV,kinetic_eV,electrons]": [[9.2, 39.5, 2, "moved to the ionisation energy"], [10.6, 27.7, 2], [11.8, 34.0, 2], [12.2, 30.7, 2], [12.8, 33.8, 4], [13.8, 29.1, 2], [13.8, 37.0, 2], [14.3, 25.0, 6], [14.6, 24.2, 2], [15.2, 28.7, 2], [15.8, 28.7, 2], [17.4, 25.6, 2], [18.1, 26.6, 2], [21.3, 36.5, 4], [24.7, 31.9, 4], [26.3, 37.4, 2], [27.3, 40.2, 2], [32.6, 43.0, 2], [305.1, 435.9, 12], [422.1, 601.9, 2]], "BEB_cross_section_Å²": {"10 eV": 0.384, "12 eV": 0.943, "15 eV": 2.85, "20 eV": 7.6, "30 eV": 14.4, "50 eV": 20.0, "70 eV": 21.1, "100 eV": 20.4, "200 eV": 16.0, "500 eV": 9.32, "1000 eV": 5.62}, "its_peak": {"eV": 72, "Å²": 21.1}, "BEB_rate_coefficient_for_Maxwellian_electrons_m³_per_s": {"kT = 2 eV": {"value": 6.1e-16, "with_the_methods'_highest_and_lowest_ionisation_energies": [5.8e-16, 6.7e-16]}, "kT = 3 eV": {"value": 4.4e-15, "with_the_methods'_highest_and_lowest_ionisation_energies": [4.3e-15, 4.7e-15]}, "kT = 5 eV": {"value": 2.8e-14, "with_the_methods'_highest_and_lowest_ionisation_energies": [2.8e-14, 2.9e-14]}, "kT = 10 eV": {"value": 1.5e-13, "with_the_methods'_highest_and_lowest_ionisation_energies": [1.4e-13, 1.5e-13]}}, "on_G₀W₀'s_levels": {"G₀W₀_levels_[binding_eV,kinetic_eV,electrons,make-up]": [[8.4, 40.1, 2, "69% N 2p"], [10.1, 28.5, 2, "77% C 2p"], [11.0, 36.2, 2, "50% C 2p, 28% N 2p"], [11.6, 31.1, 2, "52% C 2p, 47% H 1s"], [12.0, 34.8, 4, "77% C 2p"], [12.9, 28.5, 2, "58% C 2p"], [12.9, 37.2, 2, "48% C 2p, 25% N 2p"], [13.6, 25.6, 6, "59% C 2p, 37% H 1s"], [13.8, 24.5, 2, "60% C 2p, 35% H 1s"], [14.0, 29.0, 2, "57% C 2p, 23% H 1s"], [14.8, 29.7, 2, "57% C 2p, 27% H 1s"], [16.0, 26.3, 2, "59% C 2p, 21% H 1s"], [16.6, 26.6, 2, "51% C 2p, 22% H 1s"], [19.0, 36.7, 2, "31% C 2s, 29% H 1s"], [19.1, 38.2, 2, "32% C 2p, 25% H 1s"], [21.7, 32.6, 4, "51% C 2s, 38% H 1s"], [23.0, 38.3, 2, "53% C 2s, 23% H 1s"], [23.6, 41.3, 2, "44% C 2s, 21% C 2p"], [27.6, 43.3, 2, "35% C 2s, 32% N 2s"], [279.2, 435.5, 12, "99% C 1s", "DFT's"], [391.1, 601.4, 2, "100% N 1s", "DFT's"]], "BEB_cross_section_Å²": {"10 eV": 0.29, "12 eV": 1.05, "15 eV": 3.68, "20 eV": 9.07, "30 eV": 16.7, "50 eV": 22.5, "70 eV": 23.4, "100 eV": 22.5, "200 eV": 17.5, "500 eV": 10.1, "1000 eV": 6.08}, "its_peak": {"eV": 70, "Å²": 23.4}, "BEB_rate_coefficient_for_Maxwellian_electrons_m³_per_s": {"kT = 2 eV": 6.8e-16, "kT = 3 eV": 5.2e-15, "kT = 5 eV": 3.3e-14, "kT = 10 eV": 1.7e-13}, "agreement": "Its first level, at 8.37 eV, is 4% above ωB97M-V's vertical ionisation energy. Its peak is 11% above that on Hartree–Fock's levels, and its rate at kT = 3 eV is 17% above theirs."}, "in_ωB97M-V": {"dipole_moment_D": 0.36, "mean_polarisability_Å³": 15.9}, "atoms_in_ωB97X-D3(BJ)_Å": "Al 0.000 0.000 0.000; C -1.083 -1.526 -0.565; H -1.241 -1.525 -1.658; H -2.086 -1.498 -0.104; H -0.624 -2.492 -0.299; C 1.729 -0.117 0.903; H 2.088 -1.155 0.998; H 2.505 0.456 0.366; H 1.678 0.306 1.922; C -1.272 3.673 0.700; C -2.515 3.050 0.019; C -1.933 1.964 -0.910; N -0.646 1.623 -0.320; C -0.081 2.898 0.098; H -1.312 3.523 1.790; H -1.188 4.756 0.523; H -3.108 3.791 -0.539; H -3.181 2.595 0.768; H -1.794 2.379 -1.929; H -2.580 1.078 -1.002; H 0.749 2.758 0.808; H 0.321 3.452 -0.775", "run_times": ["ωB97X-D3(BJ) relaxations of a neutral species, with its vibrations, and its single points in four functionals and with spin–orbit coupling, and its ions at that structure, its Hartree–Fock orbitals and its dipole in small fields, in PySCF (22 atoms): 917 s on 8 vCPUs (AMD EPYC).", "ωB97X-D3(BJ) single points of a neutral and its cation, with the neutral's Hartree–Fock orbitals and G0W0 levels, in PySCF (22 atoms): 62 s on 8 vCPUs (AMD EPYC)."]}